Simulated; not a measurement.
{"formula": "LaPtGa4", "space_group": "Cmcm", "property": "plasma frequency and Fermi velocity", "method": {"name": "r²SCAN", "program": "The DFT code and BoltzTraP2 26.3.1", "known_error": "In our tests on 28 metals, its plasma frequencies missed the measured ones by 13% in the median and were mostly too high, most of all in the magnets Fe and FeSn, at 1.7 and 2.6 times the measured."}, "notes": ["BoltzTraP2 interpolated the bands from 1112 irreducible k-points. The sums over the Fermi surface are at 300 K, without spin–orbit coupling. The plasma frequency is Drude's, unscreened. All electrons are taken to have one mean free path λ, which isn't calculated. Correlations that make electrons heavier are left out."], "structure": {"cell": {"a": 4.356, "b": 15.932, "c": 6.697}, "sites": [["La", "4c", 0, 0.3815, 0.25], ["Pt", "4c", 0, 0.7199, 0.25], ["Ga", "4a", 0, 0, 0], ["Ga", "4c", 0, 0.5663, 0.25], ["Ga", "8f", 0, 0.1821, 0.0521]], "relaxed_in": "r²SCAN", "starting_structure": "a calculated one from the Alexandria database"}, "values": {"plasma_frequency_eV": 4.68, "rms_fermi_velocity_1e5_m_per_s": 7.86, "resistivity_times_mean_free_path_1e-16_ohm_m2": 18.7, "lowest_plasma_frequency_eV": 3.65, "highest_plasma_frequency_eV": 5.19, "resistivity_times_mean_free_path_along_best_axis_1e-16_ohm_m2": 15.7, "resistivity_times_mean_free_path_along_worst_axis_1e-16_ohm_m2": 27.4}, "ground_state": {"method": "r²SCAN", "program": "dft", "energy_above_hull_meV_per_atom": 56, "magnetic_order": "none"}, "notes_on_the_results": {"notes": ["The plasma frequency is 5.19 eV along c, 5.05 along a and 3.65 along b, with a root mean square of 4.68. On their own k-mesh, these sums have 0.26 states per eV and atom at the Fermi level.", "The resistivity times λ is 15.7 × 10⁻¹⁶ Ω m² along c, 16.5 along a and 27.4 along b, with a harmonic mean of 18.7."]}, "run_times": {"this_property": ["r²SCAN single point with band energies, 7 runs (12 atoms, 200 k-points): from 14 s (bands at 80 k-points) to 39 s (bands at 1,112 k-points) on 16 vCPUs (AMD EPYC), summing to 2.8 min.", "BoltzTraP2, band interpolation and Boltzmann transport, 4 runs (12 atoms, 6 bands): from 5 s (80 irreducible k-points) to 13 s (1,112 irreducible k-points) on 4 vCPUs (AMD EPYC), summing to 29 s.", "Together these used 46 vCPU-minutes."]}}